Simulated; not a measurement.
{"formula": "Ge4Se3S", "space_group": "Pmn2_1", "property": "point defect", "of": {"defect": "Se vacancy", "site": ["Se", "4b", 0.2499, 0.2704, 0.9542]}, "method": {"name": "r²SCAN supercell at one k-point, searched from several starting structures in PBEsol, corrected for its size, and set against HSE06's band edges", "program": "VASP 6.6.1, with our DFT code for the band edges and the permittivity, and pydefect 0.10.1 for the correction", "known_error": "Seven anion vacancies' levels were 0.6 eV from measured ones on average; formation energies were 0.5 eV off for Schottky and Frenkel pairs, nearly all in halides, and a like calculation of neutral oxygen vacancies was 0.8 eV off."}, "notes": ["Only the nearest neighbours are listed, so longer bonds may be left out."], "caution": "Some of these results are doubtful; see the notes after them.", "structure": {"cell": {"a": 11.241, "b": 5.733, "c": 5.728}, "sites": [["Ge", "2a", 0, 0.2075, 0], ["Ge", "2a", 0, 0.7789, 0.5245], ["Ge", "4b", 0.2488, 0.7232, 0.0049], ["Se", "2a", 0, 0.2253, 0.4562], ["Se", "4b", 0.2499, 0.2704, 0.9542], ["S", "2a", 0, 0.7882, 0.9498]], "relaxed_in": "r²SCAN", "starting_structure": "a calculated one from the Alexandria database"}, "values": {"host_band_gap_eV": 1.17, "stable_charges": [2, 0], "further_charges_may_be_stable": true, "transition_levels": [{"charges": "+2/0", "above_valence_band_eV": 0.33, "below_conduction_band_eV": 0.84}], "formation_energy_with_fermi_level_at_valence_band_top_eV": {"+2": 0.51, "+1": 0.87, "0": 1.18}, "formation_energy_with_fermi_level_in_mid_gap_eV": 1.18, "growth_for_these_energies": {"favours_the_defect": "most", "chemical_potentials_from_elements_at_0_K_eV": {"Se": -0.48}, "in_equilibrium_with": ["the phases into which the crystal would decompose, in its place", "elemental Ge", "solid GeS₂ from the Materials Project"]}, "capture_of_a_carrier": {"charge_before": 2, "captures": "electron", "zero_phonon_line_eV": 0.81, "relaxation_energy_eV": 0.4, "mean_phonon_energy_meV": 11, "huang_rhys_factor": 38.1, "classical_barrier_to_nonradiative_capture_eV": 0.1, "emission_peak_if_radiative_eV": 0.41, "emission_width_at_300_K_eV": 0.34}}, "ground_state": {"method": "r²SCAN", "program": "our DFT code", "energy_above_hull_meV_per_atom": 94, "magnetic_order": "none"}, "notes_on_the_results": {"notes": ["By its imaginary polar vibration the perfect crystal would distort at 0 K, and these numbers are for the undistorted form.", "Charges from +2 to 0 were calculated, in a supercell of 64 atoms whose images lie 11.5 Å apart. There, at one mean-value k-point, away from Γ, VASP relaxed eight defect structures with PBEsol, and then, with r²SCAN, the best at each charge that the defect held. A relaxation stops, often at its first step in the second functional, once it is predicted to gain under 4 meV more in the first or 8 meV in the second, and that gain is counted. One that runs out of steps may have up to 50 meV left. The size correction (after Kumagai and Oba) uses a static permittivity taken as 32 to 196 by axis. In our DFT code's perturbation theory with r²SCAN a polar vibration is imaginary, at 80i cm⁻¹, so the crystal has no static permittivity of its own, and that vibration is taken as real and very soft. Of two sites it is on the one that is lowest at a charge of +2, by 0.12 eV in PBEsol. Its other charges were started only there, and on another site its levels may differ.", "Aligned by the mean electrostatic potential, HSE06's valence-band top lies 0.10 eV below r²SCAN's, and its conduction-band bottom 0.11 eV above r²SCAN's, whose gap is 0.96 eV with the supercell's settings. Unless it is said below, a deep level stays put while those edges move, so its depth changes by that edge's shift.", "The level (+2/0) takes more than one electron at once, but there the charge +1 lies 0.02 eV higher, so near that a negative U isn't shown.", "At a charge of +2, its 4 nearest Ge (at first 2.57 to 2.85 Å away) move by up to 0.5 Å outwards. At a charge of 0, its 4 nearest Ge (at first 2.57 to 2.85 Å away) move by up to 0.3 Å outwards and 0.6 Å inwards.", "These energies put the crystal 94 meV per atom above its competing phases of other formulas, so it is taken as level with them, which narrows the chemical potentials' range or fixes them.", "At a charge of +2 the defect can capture an electron from the conduction-band bottom, which frees 0.81 eV. The atoms then move, by 13.7 amu^½ Å in mass-weighted distance, and give 0.40 eV to phonons, so the emission peaks at 0.41 eV. Of that relaxation, 0.06 eV is the correction for the cell's size, mostly for the ions' polarisation beyond it. The motion and its forces are only those within the cell. By the forces that set off that motion, the phonons' mean energy is 11 meV, and so the Huang–Rhys factor is 38. That makes the band 0.15 eV wide at half its height in the cold, and 0.34 eV at 300 K. The two states' parabolas cross 0.10 eV up, which is the classical barrier to capture without light. Any error in HSE06's gap passes into these energies. This capture is at the level (+2/+1), 0.36 eV above the valence-band top and 0.81 eV below the conduction-band bottom. That isn't among the levels above, since the state at a charge of +1 misses being stable by 0.02 eV where it comes nearest. In that state, with one unpaired electron and 50% of the atoms' spin on two Ge, one Ge atom nearby moves 1.0 Å towards the site, and then has 1 S at 2.38 Å and 1 Se at 2.55 Å. Stiff modes rule the phonons' mean energy, so the Huang–Rhys factor is a lower bound. In our tests in GaN, this method's emission peaks were 0.15 to 0.9 eV too low.", "No run was made at a negative charge, since the search stops where PBEsol shows no level of the defect's own for more electrons, so such a state isn't ruled out.", "No growth is in equilibrium with so unstable a crystal. Its own atoms' chemical potentials are on average 0.09 eV higher than those that are used, and one element's may be several times that, which would shift the formation energies, but not the levels.", "The remaining notes are on the crystal's structure and ground state.", "At its size, the gap in r²SCAN is typically 20 to 40% too narrow, by our tests, and can be under half the real one."]}, "run_times": {"this_property": ["Our DFT code, r²SCAN single point, 2 runs (16 atoms): 21 s (24 k-points) and 39 s (100 k-points) on 4 vCPUs (AMD EPYC).", "Our DFT code, HSE06 single point with band energies (16 atoms, 75 k-points, bands at 5 k-points): 5.9 min on 16 vCPUs (AMD EPYC).", "Our DFT code, r²SCAN single point with band energies (16 atoms, 75 k-points, bands at 4 k-points): 19 s on 4 vCPUs (AMD EPYC).", "Our DFT code, r²SCAN DFPT Γ-point phonons, permittivity and Born charges with their ground state (16 atoms, 64 k-points, 512-point k-mesh for the density and further k-points of its own for the field's response): 12 min on 16 vCPUs (AMD EPYC).", "pydefect, finite-size charge corrections, 10 runs: 2 to 3 s each on 4 vCPUs (AMD EPYC), summing to 22 s.", "Its runs, timed or not, include those on the perfect crystal, and any on an element, but not those behind its hull of competing phases."]}}